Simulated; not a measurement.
{"formula": "KFeF4", "space_group": "Pnma", "property": "effective masses", "method": {"name": "r²SCAN+U without spin–orbit coupling or phonons, as the bare bands' conductivity masses, averaged over each edge's carriers at 300 K", "program": "The DFT code and BoltzTraP2 26.3.1"}, "notes": ["A carrier's mass is the harmonic mean over directions.", "The distance to the next band is the least at one k-point, among the states within 0.1 eV of the edge.", "The moments are held in their order, which a real crystal may have lost at 300 K. Another order, even of nearly the same energy, can halve or double a heavy mass.", "Values are capped at 50 mₑ. A heavier mass is only rough, and the interpolation's noise can make it far too light.", "These masses can depend strongly on the U, and with the same U two codes differed by a quarter in one of our tests. Real carriers in such a crystal may hop as small polarons, which are left out.", "Coordinates of k are in the reciprocal axes of the conventional cell.", "The remaining notes are on the crystal's structure and ground state.", "A measured crystal that otherwise matches it is reported with a distortion to a lower symmetry, which the calculated one lacks.", "In our tests on five chlorides and bromides, the gap in r²SCAN with a U was up to 1.5 eV too narrow. We have tested no fluoride, whose gap may be several eV too narrow.", "r²SCAN+U can choose the wrong magnetic order, or give one to a crystal that really has none."], "caution": "Some of these results are doubtful; see the notes after them.", "structure": {"cell": {"a": 12.21, "b": 7.607, "c": 7.793}, "sites": [["K", "4c", 0.0138, 0.25, 0.1241], ["K", "4c", 0.0276, 0.25, 0.6253], ["Fe", "8d", 0.248, 0.5008, 0.3745], ["F", "4c", 0.2829, 0.25, 0.3379], ["F", "4c", 0.2887, 0.25, 0.9112], ["F", "8d", 0.0966, 0.0468, 0.3657], ["F", "8d", 0.101, 0.0496, 0.884], ["F", "8d", 0.2463, 0.0408, 0.6244]], "relaxed_in": "r²SCAN+U (U = 2.5 eV on Fe)", "starting_structure": "a calculated one from the Materials Project"}, "values": {"electron_mass_mₑ": "over 50", "electron_masses_by_direction_mₑ": {"along c": "over 50", "along b": "over 50", "along a": "over 50"}, "electron_density_of_states_mass_mₑ": 42, "effective_density_of_conduction_states_at_300_K_per_cm3": 6.9e+21, "conduction_bottom_at": "zone-boundary point k = (0, 0.5, 0.5)", "distance_to_the_next_conduction_band_of_its_spin_eV": 0.0, "hole_mass_mₑ": 5.4, "hole_masses_by_direction_mₑ": {"along c": 3.4, "along a": 6.3, "along b": 9.7}, "hole_density_of_states_mass_mₑ": 7.1, "effective_density_of_valence_states_at_300_K_per_cm3": 4.8e+20, "valence_top_at": "zone-boundary point k = (0, 0.5, 0.5)", "distance_to_the_next_valence_band_of_its_spin_eV": 0.0}, "ground_state": {"method": "r²SCAN+U", "program": "dft", "energy_above_hull_meV_per_atom": 0, "magnetic_order": "antiferromagnetic"}, "notes_on_the_results": {"notes": ["Electrons, whose edge lies at the zone-boundary point k = (0, 0.5, 0.5): 78 mₑ along c, 80 along b and over 23000 along a, with a harmonic mean of 120. Their density-of-states mass, with all bands and valleys, is 42.1 mₑ. Four bands of one spin meet at the edge, to within 5 meV.", "Two bands of one spin meet at the valence top, to within 5 meV."], "on_the_method": {"known_error": "We have no test on magnets or on bands as narrow as its electrons' and holes', whose masses depend strongly on the functional and the U, and whose real carriers often hop as small polarons."}}, "run_times": {"this_property": ["r²SCAN+U single point with band energies, 8 runs (48 atoms, 75 k-points, spin-polarised): from 74 s (bands at 1 k-point) to 15 min (bands at 160 k-points) on 16 vCPUs (Intel Xeon), summing to 54 min.", "BoltzTraP2, band interpolation and Boltzmann transport (48 atoms, 32 bands, 145 irreducible k-points): 6 s on 4 vCPUs (Intel Xeon).", "Together these used 14 vCPU-hours."]}}